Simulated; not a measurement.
{"material": "amorphous Sc₀.₇Al₀.₃O₁.₅ on GaN", "family": "amorphous insulators on GaN and silicon carbide", "design": {"channel": "GaN", "host": "Sc", "guest": "Al", "share": 0.3, "nitrogen": 0}, "what": "one periodic stack of amorphous Sc₀.₇Al₀.₃O₁.₅ and GaN(0001), with two interfaces", "formula": "Al14Ga120Sc32H18N120O78", "method": "Quenched from the melt with the learned potential PET-MAD, and partly relaxed in r²SCAN with the channel's inner planes held. The barriers use this stack's line-up, HSE06 edges for the channel, and dielectric-dependent PBE0 edges for the vibrating glass. The channel is two mirrored halves, whose backs are capped with hydrogen and face each other across a gap.", "check_against_measurements": {"summary": "Barriers for holes were compared with 18 photoemission values from three groups, mostly of simple oxides on GaN. A change of insulator within one group's values was 0.63 eV off, against 1.03 eV for predicting no change, but among the metal oxides alone it was hardly better than predicting no change. Barriers for electrons failed the same check (1.6 eV off, no better than no change), and oxynitrides, the interface's own dipole and the other properties are unchecked.", "properties": {"barrier for holes": {"bar": "missed, with an error in a change of 0.63 eV, where 0.5 was allowed and predicting no change gives 1.03", "least_change_taken_as_resolved": "0.65 eV"}}, "failed": {"barrier for electrons": "an error in a change of 1.63 eV, against a bar of 0.50 and 1.60 for predicting no change"}}, "known_limit": "Against 12 measured cases on GaN and SiC, ten of this method's conduction edges were within about 0.8 eV, as often high as low. MgO's was about 3 eV too low, and that of an oxide of Al and Ti 1.5 eV too high. So a change in the barrier for electrons between insulators was no better than predicting none.", "caveats": ["By our own rule, a cell is partly crystallised if its cations' strongest Bragg peak is over half a perfect crystal's. Glassy ones have 0.15 to 0.4 of it, and some lie between.", "The hybrid's gaps of these glasses can miss those of real films by about 2 eV either way. Silica's is 9.9 eV against a measured 8.9 (Afanas'ev and Stesmans, 2000), and MgO's barriers on GaN are 2.3 eV for holes and 0.1 for electrons, against a measured 1.2 and 2.8 (Supardan and colleagues, 2019)."], "quench_ps": 13.8, "partly_crystallised": false, "strongest_bragg_peak_of_the_cations": 0.225, "barriers_ev": {"electrons": 2.181, "holes": 0.963}, "r2scan_gap_at_one_k_point_ev": 2.287, "largest_force_left_ev_angstrom": 0.073, "structure_from_learned_potential": {"lattice_angstrom": [[9.567, 5.524, 0.0], [-9.567, 5.524, 0.0], [0.0, 0.0, 46.021]], "sites_fractional": [["Ga", 0.0016, 0.5071, 0.6137], ["Ga", 0.1697, 0.8316, 0.6097], ["Ga", 0.0064, 0.0016, 0.6101], ["Ga", 0.1731, 0.3356, 0.6106], ["Ga", 0.3333, 0.6643, 0.6099], ["Ga", 0.3376, 0.1653, 0.6099], ["Ga", 0.5017, 0.5005, 0.6107], ["Ga", 0.6689, 0.8311, 0.6076], ["Ga", 0.501, 0.9972, 0.6072], ["Ga", 0.6729, 0.3387, 0.6083], ["Ga", 0.8321, 0.6635, 0.6081], ["Ga", 0.835, 0.1683, 0.6034], ["N", 0.1676, 0.6644, 0.596], ["N", 0.3348, 0.9985, 0.5948], ["N", 0.1719, 0.169, 0.5959], ["N", 0.335, 0.4997, 0.5957], ["N", 0.5006, 0.8302, 0.595], ["N", 0.5024, 0.3342, 0.5962], ["N", 0.6663, 0.6648, 0.5941], ["N", 0.8384, 0.0021, 0.5961], ["N", 0.6685, 0.1676, 0.5945], ["N", 0.839, 0.5007, 0.5947], ["N", 0.0011, 0.8332, 0.5963], ["N", 0.0035, 0.3377, 0.5981], ["Ga", 0.1666, 0.6661, 0.5538], ["Ga", 0.3328, 0.9997, 0.5529], ["Ga", 0.1678, 0.1673, 0.5535], ["Ga", 0.3342, 0.5004, 0.5535], ["Ga", 0.4993, 0.832, 0.5528], ["Ga", 0.4999, 0.3338, 0.5535], ["Ga", 0.6661, 0.6654, 0.5527], ["Ga", 0.8342, 0.9989, 0.5526], ["Ga", 0.6657, 0.167, 0.552], ["Ga", 0.8348, 0.5003, 0.553], ["Ga", 0.0003, 0.8332, 0.5535], ["Ga", 0.0026, 0.3367, 0.5536], ["N", 0.0, 0.5, 0.5393], ["N", 0.1667, 0.8333, 0.5393], ["N", 0.0, 0.0, 0.5393], ["N", 0.1667, 0.3333, 0.5393], ["N", 0.3333, 0.6667, 0.5393], ["N", 0.3333, 0.1667, 0.5393], ["N", 0.5, 0.5, 0.5393], ["N", 0.6667, 0.8333, 0.5393], ["N", 0.5, 0.0, 0.5393], ["N", 0.6667, 0.3333, 0.5393], ["N", 0.8333, 0.6667, 0.5393], ["N", 0.8333, 0.1667, 0.5393], ["Ga", 0.0, 0.5, 0.4968], ["Ga", 0.1667, 0.8333, 0.4968], ["Ga", 0.0, 0.0, 0.4968], ["Ga", 0.1667, 0.3333, 0.4968], ["Ga", 0.3333, 0.6667, 0.4968], ["Ga", 0.3333, 0.1667, 0.4968], ["Ga", 0.5, 0.5, 0.4968], ["Ga", 0.6667, 0.8333, 0.4968], ["Ga", 0.5, 0.0, 0.4968], ["Ga", 0.6667, 0.3333, 0.4968], ["Ga", 0.8333, 0.6667, 0.4968], ["Ga", 0.8333, 0.1667, 0.4968], ["N", 0.1667, 0.6667, 0.4829], ["N", 0.3333, 1.0, 0.4829], ["N", 0.1667, 0.1667, 0.4829], ["N", 0.3333, 0.5, 0.4829], ["N", 0.5, 0.8333, 0.4829], ["N", 0.5, 0.3333, 0.4829], ["N", 0.6667, 0.6667, 0.4829], ["N", 0.8333, 1.0, 0.4829], ["N", 0.6667, 0.1667, 0.4829], ["N", 0.8333, 0.5, 0.4829], ["N", 0.0, 0.8333, 0.4829], ["N", 1.0, 0.3333, 0.4829], ["Ga", 0.1667, 0.6667, 0.4404], ["Ga", 0.3333, 1.0, 0.4404], ["Ga", 0.1667, 0.1667, 0.4404], ["Ga", 0.3333, 0.5, 0.4404], ["Ga", 0.5, 0.8333, 0.4404], ["Ga", 0.5, 0.3333, 0.4404], ["Ga", 0.6667, 0.6667, 0.4404], ["Ga", 0.8333, 1.0, 0.4404], ["Ga", 0.6667, 0.1667, 0.4404], ["Ga", 0.8333, 0.5, 0.4404], ["Ga", 0.0, 0.8333, 0.4404], ["Ga", 1.0, 0.3333, 0.4404], ["N", 0.0, 0.5, 0.4265], ["N", 0.1667, 0.8333, 0.4265], ["N", 0.0, 0.0, 0.4265], ["N", 0.1667, 0.3333, 0.4265], ["N", 0.3333, 0.6667, 0.4265], ["N", 0.3333, 0.1667, 0.4265], ["N", 0.5, 0.5, 0.4265], ["N", 0.6667, 0.8333, 0.4265], ["N", 0.5, 0.0, 0.4265], ["N", 0.6667, 0.3333, 0.4265], ["N", 0.8333, 0.6667, 0.4265], ["N", 0.8333, 0.1667, 0.4265], ["Ga", 0.0, 0.5, 0.3839], ["Ga", 0.1667, 0.8333, 0.3839], ["Ga", 0.0, 0.0, 0.3839], ["Ga", 0.1667, 0.3333, 0.3839], ["Ga", 0.3333, 0.6667, 0.3839], ["Ga", 0.3333, 0.1667, 0.3839], ["Ga", 0.5, 0.5, 0.3839], ["Ga", 0.6667, 0.8333, 0.3839], ["Ga", 0.5, 0.0, 0.3839], ["Ga", 0.6667, 0.3333, 0.3839], ["Ga", 0.8333, 0.6667, 0.3839], ["Ga", 0.8333, 0.1667, 0.3839], ["N", 0.1667, 0.6667, 0.37], ["N", 0.3333, 1.0, 0.37], ["N", 0.1667, 0.1667, 0.37], ["N", 0.3333, 0.5, 0.37], ["N", 0.5, 0.8333, 0.37], ["N", 0.5, 0.3333, 0.37], ["N", 0.6667, 0.6667, 0.37], ["N", 0.8333, 1.0, 0.37], ["N", 0.6667, 0.1667, 0.37], ["N", 0.8333, 0.5, 0.37], ["N", 0.0, 0.8333, 0.37], ["N", 1.0, 0.3333, 0.37], ["H", 0.3333, 1.0, 0.3479], ["H", 0.1667, 0.1667, 0.3479], ["H", 0.3333, 0.5, 0.3479], ["H", 0.5, 0.8333, 0.3479], ["H", 0.6667, 0.6667, 0.3479], ["H", 0.6667, 0.1667, 0.3479], ["H", 0.8333, 0.5, 0.3479], ["H", 0.0, 0.8333, 0.3479], ["H", 1.0, 0.3333, 0.3479], ["Ga", 0.0025, 0.5043, 0.0006], ["Ga", 0.1662, 0.8326, 0.9999], ["Ga", 0.9962, 0.9975, 0.999], ["Ga", 0.1656, 0.3325, 0.0023], ["Ga", 0.3325, 0.6676, 0.9981], ["Ga", 0.331, 0.1664, 0.0025], ["Ga", 0.5015, 0.5011, 0.0012], ["Ga", 0.6662, 0.8319, 0.0012], ["Ga", 0.4991, 0.0005, 0.9998], ["Ga", 0.6629, 0.3352, 0.9999], ["Ga", 0.8308, 0.6666, 0.9984], ["Ga", 0.8362, 0.1681, 0.0005], ["N", 0.169, 0.6689, 0.014], ["N", 0.3329, 0.999, 0.0143], ["N", 0.1619, 0.1625, 0.0149], ["N", 0.3335, 0.5021, 0.0135], ["N", 0.4985, 0.8335, 0.0135], ["N", 0.4984, 0.3328, 0.0151], ["N", 0.6675, 0.6662, 0.0144], ["N", 0.8321, 0.0004, 0.0143], ["N", 0.667, 0.1676, 0.0128], ["N", 0.8324, 0.5019, 0.0137], ["N", 0.9982, 0.8324, 0.0129], ["N", 0.0005, 0.3364, 0.0147], ["Ga", 0.1675, 0.6671, 0.0563], ["Ga", 0.3333, 0.9994, 0.0566], ["Ga", 0.1655, 0.1654, 0.0569], ["Ga", 0.3337, 0.5011, 0.0563], ["Ga", 0.4994, 0.8331, 0.056], ["Ga", 0.5003, 0.3334, 0.057], ["Ga", 0.6674, 0.6666, 0.0566], ["Ga", 0.8336, 0.0003, 0.0565], ["Ga", 0.6667, 0.1668, 0.0559], ["Ga", 0.8333, 0.5007, 0.0561], ["Ga", 0.9996, 0.8332, 0.0558], ["Ga", 0.9999, 0.3339, 0.0568], ["N", 0.0, 0.5, 0.0703], ["N", 0.1667, 0.8333, 0.0703], ["N", 0.0, 0.0, 0.0703], ["N", 0.1667, 0.3333, 0.0703], ["N", 0.3333, 0.6667, 0.0703], ["N", 0.3333, 0.1667, 0.0703], ["N", 0.5, 0.5, 0.0703], ["N", 0.6667, 0.8333, 0.0703], ["N", 0.5, 0.0, 0.0703], ["N", 0.6667, 0.3333, 0.0703], ["N", 0.8333, 0.6667, 0.0703], ["N", 0.8333, 0.1667, 0.0703], ["Ga", 0.0, 0.5, 0.1129], ["Ga", 0.1667, 0.8333, 0.1129], ["Ga", 0.0, 0.0, 0.1129], ["Ga", 0.1667, 0.3333, 0.1129], ["Ga", 0.3333, 0.6667, 0.1129], ["Ga", 0.3333, 0.1667, 0.1129], ["Ga", 0.5, 0.5, 0.1129], ["Ga", 0.6667, 0.8333, 0.1129], ["Ga", 0.5, 0.0, 0.1129], ["Ga", 0.6667, 0.3333, 0.1129], ["Ga", 0.8333, 0.6667, 0.1129], ["Ga", 0.8333, 0.1667, 0.1129], ["N", 0.1667, 0.6667, 0.1268], ["N", 0.3333, 1.0, 0.1268], ["N", 0.1667, 0.1667, 0.1268], ["N", 0.3333, 0.5, 0.1268], ["N", 0.5, 0.8333, 0.1268], ["N", 0.5, 0.3333, 0.1268], ["N", 0.6667, 0.6667, 0.1268], ["N", 0.8333, 1.0, 0.1268], ["N", 0.6667, 0.1667, 0.1268], ["N", 0.8333, 0.5, 0.1268], ["N", 0.0, 0.8333, 0.1268], ["N", 1.0, 0.3333, 0.1268], ["Ga", 0.1667, 0.6667, 0.1693], ["Ga", 0.3333, 1.0, 0.1693], ["Ga", 0.1667, 0.1667, 0.1693], ["Ga", 0.3333, 0.5, 0.1693], ["Ga", 0.5, 0.8333, 0.1693], ["Ga", 0.5, 0.3333, 0.1693], ["Ga", 0.6667, 0.6667, 0.1693], ["Ga", 0.8333, 1.0, 0.1693], ["Ga", 0.6667, 0.1667, 0.1693], ["Ga", 0.8333, 0.5, 0.1693], ["Ga", 0.0, 0.8333, 0.1693], ["Ga", 1.0, 0.3333, 0.1693], ["N", 0.0, 0.5, 0.1832], ["N", 0.1667, 0.8333, 0.1832], ["N", 0.0, 0.0, 0.1832], ["N", 0.1667, 0.3333, 0.1832], ["N", 0.3333, 0.6667, 0.1832], ["N", 0.3333, 0.1667, 0.1832], ["N", 0.5, 0.5, 0.1832], ["N", 0.6667, 0.8333, 0.1832], ["N", 0.5, 0.0, 0.1832], ["N", 0.6667, 0.3333, 0.1832], ["N", 0.8333, 0.6667, 0.1832], ["N", 0.8333, 0.1667, 0.1832], ["Ga", 0.0, 0.5, 0.2257], ["Ga", 0.1667, 0.8333, 0.2257], ["Ga", 0.0, 0.0, 0.2257], ["Ga", 0.1667, 0.3333, 0.2257], ["Ga", 0.3333, 0.6667, 0.2257], ["Ga", 0.3333, 0.1667, 0.2257], ["Ga", 0.5, 0.5, 0.2257], ["Ga", 0.6667, 0.8333, 0.2257], ["Ga", 0.5, 0.0, 0.2257], ["Ga", 0.6667, 0.3333, 0.2257], ["Ga", 0.8333, 0.6667, 0.2257], ["Ga", 0.8333, 0.1667, 0.2257], ["N", 0.1667, 0.6667, 0.2396], ["N", 0.3333, 1.0, 0.2396], ["N", 0.1667, 0.1667, 0.2396], ["N", 0.3333, 0.5, 0.2396], ["N", 0.5, 0.8333, 0.2396], ["N", 0.5, 0.3333, 0.2396], ["N", 0.6667, 0.6667, 0.2396], ["N", 0.8333, 1.0, 0.2396], ["N", 0.6667, 0.1667, 0.2396], ["N", 0.8333, 0.5, 0.2396], ["N", 0.0, 0.8333, 0.2396], ["N", 1.0, 0.3333, 0.2396], ["H", 0.3333, 1.0, 0.2618], ["H", 0.1667, 0.1667, 0.2618], ["H", 0.3333, 0.5, 0.2618], ["H", 0.5, 0.8333, 0.2618], ["H", 0.6667, 0.6667, 0.2618], ["H", 0.6667, 0.1667, 0.2618], ["H", 0.8333, 0.5, 0.2618], ["H", 0.0, 0.8333, 0.2618], ["H", 1.0, 0.3333, 0.2618], ["O", 0.1794, 0.8368, 0.6493], ["Sc", 0.8116, 0.4964, 0.6752], ["Sc", 0.342, 0.3351, 0.9421], ["O", 0.2656, 0.5097, 0.79], ["O", 0.8702, 0.1949, 0.9602], ["Sc", 0.5327, 0.8587, 0.792], ["Al", 0.5811, 0.2752, 0.7281], ["O", 0.1945, 0.1659, 0.695], ["O", 0.1402, 0.6126, 0.8318], ["O", 0.968, 0.0022, 0.9588], ["Al", 0.4685, 0.6137, 0.8957], ["Sc", 0.8376, 0.3525, 0.9429], ["Sc", 0.823, 0.2672, 0.7756], ["O", 0.8263, 0.1302, 0.7425], ["O", 0.3611, 0.81, 0.6988], ["Sc", 0.7432, 0.6987, 0.7869], ["Al", 0.6674, 0.6723, 0.6639], ["O", 0.5299, 0.0036, 0.6467], ["Al", 0.2578, 0.6083, 0.9251], ["O", 0.9301, 0.1693, 0.6819], ["Sc", 0.8121, 0.8361, 0.9311], ["O", 0.1261, 0.8586, 0.705], ["O", 0.4147, 0.7414, 0.9045], ["O", 0.5416, 0.6754, 0.6937], ["O", 0.8933, 0.4035, 0.8082], ["O", 0.9956, 0.5376, 0.6528], ["O", 0.4072, 0.2248, 0.7416], ["O", 0.4889, 0.4078, 0.8305], ["O", 0.4502, 0.8345, 0.8324], ["O", 0.6577, 0.9718, 0.6996], ["Sc", 0.9525, 0.6047, 0.8245], ["O", 0.0495, 0.1902, 0.909], ["O", 0.5023, 0.5207, 0.6505], ["O", 0.3207, 0.0318, 0.911], ["O", 0.8451, 0.29, 0.9031], ["O", 0.7296, 0.9555, 0.9133], ["O", 0.5703, 0.836, 0.7501], ["Sc", 0.4149, 0.5369, 0.8207], ["O", 0.1175, 0.6051, 0.9043], ["Al", 0.0093, 0.1706, 0.9467], ["Al", 0.9433, 0.4579, 0.8859], ["O", 0.9094, 0.9235, 0.734], ["O", 0.8682, 0.064, 0.8523], ["O", 0.3408, 0.6818, 0.9581], ["Al", 0.2874, 0.2603, 0.7254], ["O", 0.4746, 0.3417, 0.9105], ["Sc", 0.4241, 0.1188, 0.7764], ["O", 0.683, 0.0495, 0.8057], ["O", 0.6218, 0.4167, 0.705], ["O", 0.0397, 0.8257, 0.839], ["Sc", 0.1595, 0.7018, 0.6819], ["Sc", 0.496, 0.0336, 0.8427], ["O", 0.3555, 0.1419, 0.6494], ["Al", 0.4211, 0.1862, 0.8909], ["Sc", 0.1865, 0.3388, 0.8769], ["Sc", 0.6577, 0.3817, 0.8354], ["O", 0.3047, 0.4753, 0.9139], ["O", 0.4772, 0.9935, 0.9586], ["Al", 0.8422, 0.056, 0.8159], ["O", 0.8824, 0.9385, 0.7958], ["Al", 0.0793, 0.1818, 0.6703], ["O", 0.9662, 0.5928, 0.7079], ["O", 0.8283, 0.6782, 0.9571], ["Sc", 0.4841, 0.935, 0.7289], ["Sc", 0.18, 0.9928, 0.6728], ["O", 0.5272, 0.1215, 0.7075], ["Al", 0.985, 0.4461, 0.7158], ["Sc", 0.3163, 0.2207, 0.8283], ["Sc", 0.3302, 0.5101, 0.6766], ["Sc", 0.859, 0.1254, 0.8901], ["Sc", 0.5456, 0.8715, 0.9374], ["O", 0.3268, 0.1566, 0.9623], ["O", 0.8163, 0.3179, 0.7031], ["O", 0.1628, 0.3057, 0.9625], ["Sc", 0.6601, 0.4982, 0.9316], ["O", 0.8441, 0.512, 0.9156], ["O", 0.1641, 0.5079, 0.704], ["O", 0.7657, 0.6898, 0.6976], ["O", 0.7874, 0.6287, 0.6464], ["Sc", 0.145, 0.9312, 0.8777], ["O", 0.6608, 0.6389, 0.748], ["Al", 0.5784, 0.5475, 0.716], ["O", 0.1879, 0.3402, 0.6509], ["O", 0.3805, 0.5715, 0.8618], ["Sc", 0.5301, 0.1645, 0.6661], ["O", 0.2652, 0.1545, 0.8694], ["O", 0.3345, 0.6643, 0.6506], ["O", 0.849, 0.4904, 0.8586], ["O", 0.5034, 0.4803, 0.9615], ["O", 0.2136, 0.3273, 0.8335], ["O", 0.3067, 0.9124, 0.8617], ["O", 0.6406, 0.252, 0.7615], ["O", 0.4928, 0.1788, 0.8166], ["Sc", 0.2951, 0.7237, 0.8589], ["O", 0.6873, 0.3294, 0.6479], ["Sc", 0.0793, 0.4076, 0.8192], ["O", 0.0083, 0.4164, 0.7522], ["Sc", 0.7059, 0.8334, 0.7228], ["O", 0.1591, 0.2579, 0.7482], ["O", 0.9624, 0.7527, 0.773], ["O", 0.6718, 0.3497, 0.9598], ["O", 0.6717, 0.8198, 0.6472], ["O", 0.6319, 0.6518, 0.9095], ["Sc", 0.9704, 0.0966, 0.7586], ["Al", 0.8002, 0.1479, 0.7049], ["Al", 0.3244, 0.0058, 0.9479], ["O", 0.5604, 0.2017, 0.8696], ["O", 0.3824, 0.4435, 0.7176], ["O", 0.9931, 0.8327, 0.9083], ["O", 0.5791, 0.7044, 0.804], ["O", 0.0056, 0.5204, 0.9607], ["O", 0.1757, 0.8465, 0.9594], ["Sc", 0.5141, 0.8378, 0.6694], ["O", 0.9614, 0.2077, 0.7957], ["O", 0.7548, 0.5577, 0.8111], ["Sc", 0.2083, 0.4584, 0.7493], ["O", 0.2316, 0.0845, 0.7943], ["Sc", 0.9483, 0.7611, 0.7272], ["Sc", 0.004, 0.6879, 0.934], ["Sc", 0.0515, 0.9087, 0.8011], ["O", 0.6596, 0.8209, 0.9615], ["O", 0.0427, 0.029, 0.6495], ["O", 0.0448, 0.3848, 0.8656], ["O", 0.4146, 0.9407, 0.7696]]}, "structure_after_r2scan": {"lattice_angstrom": [[9.567, 5.524, 0.0], [-9.567, 5.524, 0.0], [0.0, 0.0, 46.021]], "sites_fractional": [["Ga", 0.0005, 0.5073, 0.6139], ["Ga", 0.1699, 0.8318, 0.6101], ["Ga", 0.0067, 0.0011, 0.6102], ["Ga", 0.1726, 0.3349, 0.6108], ["Ga", 0.3326, 0.6641, 0.6102], ["Ga", 0.3378, 0.1652, 0.6104], ["Ga", 0.5014, 0.5005, 0.6107], ["Ga", 0.6685, 0.8313, 0.6082], ["Ga", 0.5009, 0.9979, 0.6079], ["Ga", 0.6725, 0.3389, 0.6084], ["Ga", 0.8316, 0.6641, 0.6082], ["Ga", 0.8349, 0.1683, 0.6041], ["N", 0.1673, 0.6646, 0.5962], ["N", 0.335, 0.9988, 0.595], ["N", 0.1721, 0.1689, 0.596], ["N", 0.3345, 0.4996, 0.5959], ["N", 0.5005, 0.8309, 0.5954], ["N", 0.502, 0.3342, 0.5963], ["N", 0.6658, 0.6653, 0.5942], ["N", 0.8383, 0.0019, 0.5963], ["N", 0.6685, 0.1678, 0.5948], ["N", 0.8384, 0.5012, 0.5948], ["N", 0.0016, 0.8331, 0.5963], ["N", 0.0034, 0.3378, 0.5982], ["Ga", 0.1665, 0.6663, 0.554], ["Ga", 0.3328, 0.9998, 0.5532], ["Ga", 0.1681, 0.1674, 0.5537], ["Ga", 0.3341, 0.5004, 0.5537], ["Ga", 0.4992, 0.8322, 0.5532], ["Ga", 0.4997, 0.3337, 0.5538], ["Ga", 0.666, 0.6655, 0.5528], ["Ga", 0.8342, 0.999, 0.5528], ["Ga", 0.6657, 0.1669, 0.5523], ["Ga", 0.8348, 0.5004, 0.5532], ["Ga", 0.0004, 0.8331, 0.5537], ["Ga", 0.0026, 0.3367, 0.5538], ["N", 0.0, 0.5, 0.5393], ["N", 0.1667, 0.8333, 0.5393], ["N", 0.0, 0.0, 0.5393], ["N", 0.1667, 0.3333, 0.5393], ["N", 0.3333, 0.6667, 0.5393], ["N", 0.3333, 0.1667, 0.5393], ["N", 0.5, 0.5, 0.5393], ["N", 0.6667, 0.8333, 0.5393], ["N", 0.5, 0.0, 0.5393], ["N", 0.6667, 0.3333, 0.5393], ["N", 0.8333, 0.6667, 0.5393], ["N", 0.8333, 0.1667, 0.5393], ["Ga", 0.0, 0.5, 0.4968], ["Ga", 0.1667, 0.8333, 0.4968], ["Ga", 0.0, 0.0, 0.4968], ["Ga", 0.1667, 0.3333, 0.4968], ["Ga", 0.3333, 0.6667, 0.4968], ["Ga", 0.3333, 0.1667, 0.4968], ["Ga", 0.5, 0.5, 0.4968], ["Ga", 0.6667, 0.8333, 0.4968], ["Ga", 0.5, 0.0, 0.4968], ["Ga", 0.6667, 0.3333, 0.4968], ["Ga", 0.8333, 0.6667, 0.4968], ["Ga", 0.8333, 0.1667, 0.4968], ["N", 0.1667, 0.6667, 0.4829], ["N", 0.3333, 1.0, 0.4829], ["N", 0.1667, 0.1667, 0.4829], ["N", 0.3333, 0.5, 0.4829], ["N", 0.5, 0.8333, 0.4829], ["N", 0.5, 0.3333, 0.4829], ["N", 0.6667, 0.6667, 0.4829], ["N", 0.8333, 1.0, 0.4829], ["N", 0.6667, 0.1667, 0.4829], ["N", 0.8333, 0.5, 0.4829], ["N", 0.0, 0.8333, 0.4829], ["N", 1.0, 0.3333, 0.4829], ["Ga", 0.1667, 0.6667, 0.4404], ["Ga", 0.3333, 1.0, 0.4404], ["Ga", 0.1667, 0.1667, 0.4404], ["Ga", 0.3333, 0.5, 0.4404], ["Ga", 0.5, 0.8333, 0.4404], ["Ga", 0.5, 0.3333, 0.4404], ["Ga", 0.6667, 0.6667, 0.4404], ["Ga", 0.8333, 1.0, 0.4404], ["Ga", 0.6667, 0.1667, 0.4404], ["Ga", 0.8333, 0.5, 0.4404], ["Ga", 0.0, 0.8333, 0.4404], ["Ga", 1.0, 0.3333, 0.4404], ["N", 0.0, 0.5, 0.4265], ["N", 0.1667, 0.8333, 0.4265], ["N", 0.0, 0.0, 0.4265], ["N", 0.1667, 0.3333, 0.4265], ["N", 0.3333, 0.6667, 0.4265], ["N", 0.3333, 0.1667, 0.4265], ["N", 0.5, 0.5, 0.4265], ["N", 0.6667, 0.8333, 0.4265], ["N", 0.5, 0.0, 0.4265], ["N", 0.6667, 0.3333, 0.4265], ["N", 0.8333, 0.6667, 0.4265], ["N", 0.8333, 0.1667, 0.4265], ["Ga", 0.0, 0.5, 0.3839], ["Ga", 0.1667, 0.8333, 0.3839], ["Ga", 0.0, 0.0, 0.3839], ["Ga", 0.1667, 0.3333, 0.3839], ["Ga", 0.3333, 0.6667, 0.3839], ["Ga", 0.3333, 0.1667, 0.3839], ["Ga", 0.5, 0.5, 0.3839], ["Ga", 0.6667, 0.8333, 0.3839], ["Ga", 0.5, 0.0, 0.3839], ["Ga", 0.6667, 0.3333, 0.3839], ["Ga", 0.8333, 0.6667, 0.3839], ["Ga", 0.8333, 0.1667, 0.3839], ["N", 0.1667, 0.6667, 0.37], ["N", 0.3333, 1.0, 0.37], ["N", 0.1667, 0.1667, 0.37], ["N", 0.3333, 0.5, 0.37], ["N", 0.5, 0.8333, 0.37], ["N", 0.5, 0.3333, 0.37], ["N", 0.6667, 0.6667, 0.37], ["N", 0.8333, 1.0, 0.37], ["N", 0.6667, 0.1667, 0.37], ["N", 0.8333, 0.5, 0.37], ["N", 0.0, 0.8333, 0.37], ["N", 1.0, 0.3333, 0.37], ["H", 0.3333, 1.0, 0.3479], ["H", 0.1667, 0.1667, 0.3479], ["H", 0.3333, 0.5, 0.3479], ["H", 0.5, 0.8333, 0.3479], ["H", 0.6667, 0.6667, 0.3479], ["H", 0.6667, 0.1667, 0.3479], ["H", 0.8333, 0.5, 0.3479], ["H", 0.0, 0.8333, 0.3479], ["H", 1.0, 0.3333, 0.3479], ["Ga", 0.0005, 0.5036, 0.0004], ["Ga", 0.1638, 0.8315, 1.0], ["Ga", 0.9944, 0.9971, 0.9988], ["Ga", 0.1636, 0.3317, 0.0022], ["Ga", 0.3305, 0.6672, 0.9981], ["Ga", 0.3291, 0.1657, 0.0024], ["Ga", 0.499, 0.4998, 0.0007], ["Ga", 0.6642, 0.8314, 0.001], ["Ga", 0.4968, 0.9998, 0.9996], ["Ga", 0.6612, 0.3348, 1.0], ["Ga", 0.8286, 0.6656, 0.9982], ["Ga", 0.8342, 0.1675, 0.0006], ["N", 0.1671, 0.6682, 0.014], ["N", 0.331, 0.9982, 0.0143], ["N", 0.1603, 0.1619, 0.0149], ["N", 0.3318, 0.5015, 0.0134], ["N", 0.4968, 0.8332, 0.0134], ["N", 0.4966, 0.3322, 0.0151], ["N", 0.6653, 0.6653, 0.0142], ["N", 0.8305, 0.9998, 0.0143], ["N", 0.665, 0.167, 0.0128], ["N", 0.8307, 0.5015, 0.0137], ["N", 0.9961, 0.8318, 0.0128], ["N", 0.9988, 0.336, 0.0147], ["Ga", 0.1672, 0.6669, 0.0562], ["Ga", 0.3331, 0.9993, 0.0565], ["Ga", 0.1652, 0.1653, 0.0568], ["Ga", 0.3335, 0.501, 0.0561], ["Ga", 0.4992, 0.8332, 0.0559], ["Ga", 0.5001, 0.3334, 0.0569], ["Ga", 0.6672, 0.6664, 0.0564], ["Ga", 0.8333, 0.0001, 0.0564], ["Ga", 0.6664, 0.1667, 0.0559], ["Ga", 0.8331, 0.5008, 0.056], ["Ga", 0.9992, 0.8331, 0.0557], ["Ga", 0.9998, 0.334, 0.0567], ["N", 0.0, 0.5, 0.0703], ["N", 0.1667, 0.8333, 0.0703], ["N", 0.0, 0.0, 0.0703], ["N", 0.1667, 0.3333, 0.0703], ["N", 0.3333, 0.6667, 0.0703], ["N", 0.3333, 0.1667, 0.0703], ["N", 0.5, 0.5, 0.0703], ["N", 0.6667, 0.8333, 0.0703], ["N", 0.5, 0.0, 0.0703], ["N", 0.6667, 0.3333, 0.0703], ["N", 0.8333, 0.6667, 0.0703], ["N", 0.8333, 0.1667, 0.0703], ["Ga", 0.0, 0.5, 0.1129], ["Ga", 0.1667, 0.8333, 0.1129], ["Ga", 0.0, 0.0, 0.1129], ["Ga", 0.1667, 0.3333, 0.1129], ["Ga", 0.3333, 0.6667, 0.1129], ["Ga", 0.3333, 0.1667, 0.1129], ["Ga", 0.5, 0.5, 0.1129], ["Ga", 0.6667, 0.8333, 0.1129], ["Ga", 0.5, 0.0, 0.1129], ["Ga", 0.6667, 0.3333, 0.1129], ["Ga", 0.8333, 0.6667, 0.1129], ["Ga", 0.8333, 0.1667, 0.1129], ["N", 0.1667, 0.6667, 0.1268], ["N", 0.3333, 1.0, 0.1268], ["N", 0.1667, 0.1667, 0.1268], ["N", 0.3333, 0.5, 0.1268], ["N", 0.5, 0.8333, 0.1268], ["N", 0.5, 0.3333, 0.1268], ["N", 0.6667, 0.6667, 0.1268], ["N", 0.8333, 1.0, 0.1268], ["N", 0.6667, 0.1667, 0.1268], ["N", 0.8333, 0.5, 0.1268], ["N", 0.0, 0.8333, 0.1268], ["N", 1.0, 0.3333, 0.1268], ["Ga", 0.1667, 0.6667, 0.1693], ["Ga", 0.3333, 1.0, 0.1693], ["Ga", 0.1667, 0.1667, 0.1693], ["Ga", 0.3333, 0.5, 0.1693], ["Ga", 0.5, 0.8333, 0.1693], ["Ga", 0.5, 0.3333, 0.1693], ["Ga", 0.6667, 0.6667, 0.1693], ["Ga", 0.8333, 1.0, 0.1693], ["Ga", 0.6667, 0.1667, 0.1693], ["Ga", 0.8333, 0.5, 0.1693], ["Ga", 0.0, 0.8333, 0.1693], ["Ga", 1.0, 0.3333, 0.1693], ["N", 0.0, 0.5, 0.1832], ["N", 0.1667, 0.8333, 0.1832], ["N", 0.0, 0.0, 0.1832], ["N", 0.1667, 0.3333, 0.1832], ["N", 0.3333, 0.6667, 0.1832], ["N", 0.3333, 0.1667, 0.1832], ["N", 0.5, 0.5, 0.1832], ["N", 0.6667, 0.8333, 0.1832], ["N", 0.5, 0.0, 0.1832], ["N", 0.6667, 0.3333, 0.1832], ["N", 0.8333, 0.6667, 0.1832], ["N", 0.8333, 0.1667, 0.1832], ["Ga", 0.0, 0.5, 0.2257], ["Ga", 0.1667, 0.8333, 0.2257], ["Ga", 0.0, 0.0, 0.2257], ["Ga", 0.1667, 0.3333, 0.2257], ["Ga", 0.3333, 0.6667, 0.2257], ["Ga", 0.3333, 0.1667, 0.2257], ["Ga", 0.5, 0.5, 0.2257], ["Ga", 0.6667, 0.8333, 0.2257], ["Ga", 0.5, 0.0, 0.2257], ["Ga", 0.6667, 0.3333, 0.2257], ["Ga", 0.8333, 0.6667, 0.2257], ["Ga", 0.8333, 0.1667, 0.2257], ["N", 0.1667, 0.6667, 0.2396], ["N", 0.3333, 1.0, 0.2396], ["N", 0.1667, 0.1667, 0.2396], ["N", 0.3333, 0.5, 0.2396], ["N", 0.5, 0.8333, 0.2396], ["N", 0.5, 0.3333, 0.2396], ["N", 0.6667, 0.6667, 0.2396], ["N", 0.8333, 1.0, 0.2396], ["N", 0.6667, 0.1667, 0.2396], ["N", 0.8333, 0.5, 0.2396], ["N", 0.0, 0.8333, 0.2396], ["N", 1.0, 0.3333, 0.2396], ["H", 0.3333, 1.0, 0.2618], ["H", 0.1667, 0.1667, 0.2618], ["H", 0.3333, 0.5, 0.2618], ["H", 0.5, 0.8333, 0.2618], ["H", 0.6667, 0.6667, 0.2618], ["H", 0.6667, 0.1667, 0.2618], ["H", 0.8333, 0.5, 0.2618], ["H", 0.0, 0.8333, 0.2618], ["H", 1.0, 0.3333, 0.2618], ["O", 0.1809, 0.8365, 0.6496], ["Sc", 0.8069, 0.4987, 0.6752], ["Sc", 0.3349, 0.3299, 0.9417], ["O", 0.254, 0.5046, 0.7899], ["O", 0.8661, 0.1933, 0.9604], ["Sc", 0.5237, 0.8519, 0.7931], ["Al", 0.5668, 0.2655, 0.7288], ["O", 0.19, 0.1614, 0.6954], ["O", 0.128, 0.6055, 0.8323], ["O", 0.9639, 0.0002, 0.9588], ["Al", 0.4608, 0.6092, 0.8958], ["Sc", 0.8324, 0.3493, 0.9427], ["Sc", 0.8174, 0.2633, 0.7747], ["O", 0.821, 0.123, 0.7424], ["O", 0.3547, 0.8029, 0.6993], ["Sc", 0.7322, 0.6918, 0.7873], ["Al", 0.663, 0.6705, 0.6641], ["O", 0.5288, 0.0054, 0.6474], ["Al", 0.2534, 0.6071, 0.9253], ["O", 0.9251, 0.1599, 0.6816], ["Sc", 0.8074, 0.8332, 0.9308], ["O", 0.1168, 0.8511, 0.7049], ["O", 0.4099, 0.7388, 0.9045], ["O", 0.5373, 0.6728, 0.6939], ["O", 0.8868, 0.4007, 0.8069], ["O", 0.9918, 0.5379, 0.6528], ["O", 0.398, 0.2228, 0.7431], ["O", 0.4774, 0.401, 0.8317], ["O", 0.4378, 0.8252, 0.833], ["O", 0.65, 0.9679, 0.7005], ["Sc", 0.9413, 0.5983, 0.824], ["O", 0.0457, 0.1902, 0.9091], ["O", 0.4999, 0.5197, 0.6505], ["O", 0.3106, 0.0271, 0.9111], ["O", 0.8373, 0.2842, 0.9031], ["O", 0.7285, 0.9551, 0.9131], ["O", 0.5638, 0.8323, 0.751], ["Sc", 0.4028, 0.5294, 0.8209], ["O", 0.1129, 0.6013, 0.9041], ["Al", 0.0036, 0.1679, 0.9466], ["Al", 0.9327, 0.4514, 0.8856], ["O", 0.8996, 0.9134, 0.7346], ["O", 0.8762, 0.0601, 0.8521], ["O", 0.3365, 0.6812, 0.9582], ["Al", 0.2802, 0.2576, 0.7258], ["O", 0.4672, 0.3367, 0.9102], ["Sc", 0.4121, 0.1103, 0.7771], ["O", 0.6728, 0.0409, 0.8082], ["O", 0.6118, 0.4057, 0.7052], ["O", 0.0283, 0.8185, 0.8392], ["Sc", 0.1539, 0.6976, 0.6823], ["Sc", 0.4839, 0.0252, 0.8427], ["O", 0.3563, 0.1421, 0.6499], ["Al", 0.4115, 0.1801, 0.8908], ["Sc", 0.1814, 0.3401, 0.8767], ["Sc", 0.6452, 0.374, 0.8353], ["O", 0.2987, 0.4732, 0.9144], ["O", 0.4724, 0.9908, 0.9584], ["Al", 0.8347, 0.0502, 0.8164], ["O", 0.871, 0.9314, 0.7958], ["Al", 0.077, 0.1773, 0.6703], ["O", 0.9588, 0.5852, 0.7081], ["O", 0.8233, 0.6746, 0.9571], ["Sc", 0.4762, 0.9295, 0.7297], ["Sc", 0.1798, 0.99, 0.6733], ["O", 0.5086, 0.1117, 0.7082], ["Al", 0.9776, 0.4378, 0.7148], ["Sc", 0.3046, 0.2149, 0.8282], ["Sc", 0.326, 0.5076, 0.6768], ["Sc", 0.8572, 0.124, 0.8892], ["Sc", 0.5431, 0.8704, 0.937], ["O", 0.3225, 0.1535, 0.9624], ["O", 0.8097, 0.3083, 0.7022], ["O", 0.1575, 0.3019, 0.9626], ["Sc", 0.6533, 0.4937, 0.9313], ["O", 0.8392, 0.508, 0.9154], ["O", 0.1574, 0.5027, 0.7034], ["O", 0.757, 0.6753, 0.6977], ["O", 0.7868, 0.6328, 0.6464], ["Sc", 0.1343, 0.9267, 0.8773], ["O", 0.652, 0.6325, 0.7481], ["Al", 0.5732, 0.5406, 0.7159], ["O", 0.1854, 0.3365, 0.6511], ["O", 0.3679, 0.5626, 0.8625], ["Sc", 0.5317, 0.1684, 0.6671], ["O", 0.257, 0.1494, 0.8692], ["O", 0.3318, 0.6622, 0.6506], ["O", 0.8371, 0.4806, 0.8582], ["O", 0.4967, 0.4755, 0.9612], ["O", 0.2052, 0.3245, 0.8334], ["O", 0.2945, 0.9051, 0.8619], ["O", 0.63, 0.2399, 0.7615], ["O", 0.4806, 0.1723, 0.8169], ["Sc", 0.2816, 0.716, 0.8596], ["O", 0.6854, 0.3325, 0.6479], ["Sc", 0.0696, 0.4027, 0.819], ["O", 0.0003, 0.409, 0.7512], ["Sc", 0.6961, 0.8265, 0.7237], ["O", 0.1513, 0.2533, 0.7484], ["O", 0.9525, 0.7432, 0.7739], ["O", 0.6685, 0.3489, 0.96], ["O", 0.667, 0.8183, 0.6477], ["O", 0.624, 0.6473, 0.9097], ["Sc", 0.9636, 0.0892, 0.7591], ["Al", 0.7971, 0.1411, 0.7048], ["Al", 0.3187, 0.0024, 0.9477], ["O", 0.5495, 0.1916, 0.8699], ["O", 0.3766, 0.4397, 0.7174], ["O", 0.9845, 0.828, 0.9084], ["O", 0.5682, 0.6965, 0.8044], ["O", 0.0005, 0.5183, 0.9606], ["O", 0.1704, 0.8438, 0.9595], ["Sc", 0.5089, 0.8368, 0.6698], ["O", 0.9507, 0.2009, 0.7956], ["O", 0.742, 0.5498, 0.8114], ["Sc", 0.2001, 0.454, 0.7491], ["O", 0.2195, 0.0758, 0.7946], ["Sc", 0.9398, 0.7522, 0.728], ["Sc", 0.9987, 0.6848, 0.9339], ["Sc", 0.0398, 0.9013, 0.8014], ["O", 0.6557, 0.8198, 0.9614], ["O", 0.0434, 0.026, 0.6495], ["O", 0.0331, 0.3769, 0.8655], ["O", 0.4052, 0.9332, 0.7705]]}, "definitions": "The barrier for holes is the channel's valence edge less the insulator's, and that for electrons is the insulator's conduction edge less the channel's. By our own rule, the glass's valence edge passes over one filled level for every 20 anions, which in oxides usually puts it 0.2 to 0.7 eV under the highest, and with nitrogen can put it further. Its conduction edge passes over up to as many empty levels that are spread over fewer than ten atoms.", "run_times": ["r²SCAN and HSE06 on the channel's crystal (4 atoms): 11 s on 16 vCPUs (Intel Xeon).", "melt, quench and vibrations of the glass with PET-MAD, 6 runs (110 atoms): 3,512 to 3,776 s each on 4 vCPUs (AMD EPYC).", "r²SCAN relaxation of the glass in the DFT code, 6 runs (110 atoms): 151 to 468 s each on 16 vCPUs (AMD EPYC).", "levels of the glass in the DFT code, once with HSE06 and twice with dielectric-dependent PBE0, 6 runs (110 atoms): 297 to 659 s each on 16 vCPUs (AMD EPYC, Intel Xeon).", "melt and quench of the insulator on the channel with PET-MAD, 10 runs (292 atoms): 882 to 1,529 s each on 16 vCPUs (AMD EPYC, Intel Xeon).", "r²SCAN relaxation of the stack in the DFT code, 10 runs (382 atoms): 391 to 1,156 s each on 16 vCPUs (Intel Xeon)."]}